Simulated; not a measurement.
{"formula": "La2Pd2Ga3", "space_group": "C2/m", "property": "relaxed structure and formation energy", "method": {"name": "r²SCAN", "program": "dft", "known_error": "On alloys and other crystals with few anions or none in our tests, it missed measured formation enthalpies by 0.05 eV per atom and volumes by 1.5% on average. Its competing phases and elements may have used any of our builds. Put on one zero, their energies agreed within 0.13 meV per atom in nine of ten, but about one magnetic run in fifty ended in another state."}, "notes": ["The hull is built from a list of measured and predicted phases of these elements, in the same method. Most of those were relaxed by a learned potential and then loosely by DFT, which in a few left the potential's cell as it was.", "In our tests the cohesive energies of 22 transition metals missed by 0.4 eV per atom on average, and a compound carries its elements' errors in proportion.", "The states at the Fermi level are averaged over about 0.1 eV.", "A label such as Ga1 counts that element's sites, in the structure's order.", "The formation energy is relative to double hcp La, fcc Pd (ferromagnetic in r²SCAN, unlike the real metal; the moments lower that metal by about 10 meV per Pd atom) and α-Ga.", "Our list of phases has no other structure of this formula, so none was compared."], "structure": {"cell": {"a": 10.51, "b": 4.466, "c": 6.875, "beta": 115.49}, "sites": [["La", "4i", 0.352, 0, 0.2272], ["Pd", "4i", 0.3649, 0, 0.7744], ["Ga", "2a", 0, 0, 0], ["Ga", "4i", 0.1192, 0, 0.431]], "relaxed_in": "r²SCAN", "before_relaxation": {"source": "a calculated one from the Alexandria database", "space_group": "C2/m", "cell": {"a": 10.454, "b": 4.506, "c": 6.903, "beta": 114.65}, "sites": [["La", "4i", 0.3513, 0, 0.2289], ["Pd", "4i", 0.3646, 0, 0.7763], ["Ga", "2a", 0, 0, 0], ["Ga", "4i", 0.1171, 0, 0.433]]}}, "values": {"formation_energy_eV_per_atom": -0.787, "energy_above_hull_meV_per_atom": 83, "cohesive_energy_eV_per_atom": 4.3, "band_gap_eV": 0.0, "states_at_fermi_level_per_eV_per_atom": 0.48, "unenhanced_sommerfeld_coefficient_mJ_per_K2_per_mol_of_atoms": 1.14, "density_g_per_cm3": 7.98, "volume_Å3_per_atom": 20.8, "magnetic_order": "none", "dimensions_of_bonding": 3, "is_polar": false, "nearest_neighbours_Å": {"Pd–Ga": 2.65, "Ga–Ga": 2.67, "La–Pd": 2.98}, "neighbours": {"La": "4 Pd (1 at 2.98, 1 at 3.17 and 2 at 3.19 Å), 8 Ga at 3.16 to 3.45 Å and 3 La (2 at 3.68 and 1 at 3.70 Å)", "Pd": "5 Ga (1 at 2.65, 2 at 2.69 and 2 at 2.74 Å), 4 La (1 at 2.98, 1 at 3.17 and 2 at 3.19 Å) and 1 Pd at 3.18 Å", "Ga1": "2 Ga at 2.67 Å, 4 Pd at 2.74 Å and 6 La (2 at 3.34 and 4 at 3.45 Å) [icosahedron]", "Ga2": "3 Pd (1 at 2.65 and 2 at 2.69 Å), 4 Ga (1 at 2.67, 1 at 3.04 and 2 at 3.35 Å) and 5 La (2 at 3.16, 1 at 3.30 and 2 at 3.38 Å)"}, "lowest_mixture_of_other_formulas": [{"formula": "LaPdGa", "space_group": "Pnma", "share_of_atoms": 0.536, "formation_energy_eV_per_atom": -0.89, "structure_is_by_analogy": true}, {"formula": "La2Pd3Ga5", "space_group": "Ibam", "share_of_atoms": 0.357, "formation_energy_eV_per_atom": -0.854, "structure_is_from": "Alexandria"}, {"formula": "LaGa2", "space_group": "P6/mmm", "share_of_atoms": 0.107, "formation_energy_eV_per_atom": -0.819, "structure_is_from": "the Materials Project"}], "energy_above_that_mixture_meV_per_atom": 83}, "notes_on_the_results": {"notes": ["DFT reaches this structure both by itself and after a learned potential has taken the relaxation's first steps. No distortion of lower symmetry was looked for, except any that an order of spins or orbitals brings, so the crystal may be unstable against one.", "No lower state came from starting with parallel or opposed spins."]}, "run_times": {"relaxation_and_ground_state": ["The learned potential PET-MAD, first guess at the structure, which DFT may not use (7 atoms): 14 s on 4 vCPUs (Intel Xeon).", "r²SCAN single point, 9 runs (7 atoms): from 10 s (240 k-points, light settings) to 25 s (240 k-points, spin-polarised, light settings) on 4 vCPUs (AMD EPYC), summing to 2.7 min.", "r²SCAN single point, 5 runs: from 11 s (7 atoms, 672 k-points) to 20 s (14 atoms, 120 k-points, spin-polarised, light settings) on 16 vCPUs (AMD EPYC), summing to 81 s.", "r²SCAN relaxation, 2 runs (7 atoms): 15 s (288 k-points, 5 steps) and 26 s (240 k-points, 9 steps) on 16 vCPUs.", "r²SCAN relaxation (7 atoms, 100 k-points, 5 steps): 17 s on 4 vCPUs (AMD EPYC).", "r²SCAN single point with band energies (7 atoms, 300 k-points, bands at 424 k-points): 13 s on 16 vCPUs (AMD EPYC).", "Together these used 49 vCPU-minutes."]}}